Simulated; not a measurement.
{"fragment": "Mo(CO)3", "formula": "MoC3O3", "face": "Mo(321)", "about": "Part of a network of reactions for the thermal atomic layer deposition of Mo on itself. The slab was cut from the crystal at rev-vdW-DF2's lattice (a = 3.149 Å), and is 8.2 Å thick, with its lowest 45% of atoms held. It has narrow (110) terraces, between close-packed steps. In rev-vdW-DF2's tests of this slab with Cl, CO and an adatom, a finer k-mesh than the energies' moved an energy of adsorption by up to 0.02 eV (0.9%), a wider cell (where the site was the same) by 0.010 eV (0.5%), and more held layers by 0.007 eV (0.4%), where the percentages are of those energies' mean size.", "method": "Plane-wave PAW DFT. rev-vdW-DF2 made the structures and vibrations, from starts that learned potentials proposed, and r²SCAN+rVV10, optB88-vdW and RPBE are single points on those structures. optB88-vdW is close kin to rev-vdW-DF2, so their agreement shows little, and RPBE has no dispersion, so it binds large fragments too weakly. A star marks what is adsorbed. Each fragment is alone in its cell on a clean face, where a film that grows is crowded and rough. Energies are electronic, with no zero-point energy unless they say so. The slab is Mo66, with its lowest 30 atoms held, in a cell of 1.11 nm² by 22.5 Å, with a dipole correction. Its k-mesh is 2×2 shifted for structures and 3×3 for energies, which are extrapolated from a Gaussian smearing of 0.2 eV. Each energy had a search for lower electronic states. rev-vdW-DF2's also tested for a magnet, and the other methods have spin only where it found one. Free molecules and solids were relaxed in rev-vdW-DF2 too, in cells and meshes of their own, and each method has one cutoff for them and the slab. Atoms count as bonded within 1.22 times the sum of their covalent radii plus 0.1 Å, and hollows of different stacking aren't told apart. Wavenumbers are with the slab held still, so by the reduced mass the stretch of a bond to one of its atoms is too low, by up to about half where that atom is much the lighter.", "search": "The learned potential PET-MAD relaxed 112 starts, which were made by docking it at random sites. It then tried 96 changes to the lowest. Another learned potential relaxed 144 more starts. DFT relaxed 5 of the proposed structures.", "known_errors": ["Against 9 binding energies of H, O and small molecules on Ru, Rh and Ir, derived from measurements, the mean absolute error was 0.33 eV (29% of the mean size) in rev-vdW-DF2, 0.49 (43%) in r²SCAN+rVV10, 0.33 (29%) in optB88-vdW and 0.29 (25%) in RPBE. In rev-vdW-DF2, all of them were too strong. RPBE's error is mostly that of NH₃ and two alkanes, which it binds too weakly or not at all. In rev-vdW-DF2, 7 differences between them of over 0.2 eV (0.61 on average) were 25% off, and 100% had the right sign. So rev-vdW-DF2 missed our pass mark (0.2 eV and 25%, with differences under 50% off and 85% right in sign). Trends between faces are barely tested. No measured case had a halogen, a precursor or a large ligand, or was on Mo or a compound.", "In all 26 whole reactions that were checked against tabulated enthalpies (of metal halides, carbonyls and RuO₄), all four methods put the way from the gaseous precursor to the film too far uphill, by a mean 1.6 to 1.9 eV a molecule (47% to 57% of the mean size). Their spread doesn't show this error, and how it's shared among the steps is unknown.", "A random 75 early fragments were searched again, about three times as hard and from another seed. In rev-vdW-DF2 that found a state over 0.1 eV lower (3% of a mean formation energy) in 6 of them, by at most 0.8 eV. The larger ones among them had had about 50 to 65 starts on PET-MAD, where later ones have 112."], "first_starts_that_became_something_else_on_PET-MAD": {"Mo(CO)2* + CO*": 4, "Mo(CO)* + 2 CO*": 1}, "formation_energy_eV": {"reaction": "Mo(solid) + 3 CH4(g) + 3 H2O(g) → Mo(CO)3* + 9 H2(g)", "rev-vdW-DF2": 1.81, "r²SCAN+rVV10": 2.05, "optB88-vdW": 1.78, "RPBE": 3.76, "range": "1.98 eV, 84% of their mean size (0.27 eV without RPBE)", "signs": "agree"}, "in_rev-vdW-DF2": {"bonded": "Mo to 6 Mo; C to 1 Mo; O to 2 Mo (×3); C to 3 Mo; C to 4 Mo", "bonds_to_the_slab_Å": {"Mo1–Mo(s)": [2.58, 2.65, 2.87, 2.98, 3.1, 3.2], "C2–Mo(s)": [2.17], "O3–Mo(s)": [2.16, 2.42], "C4–Mo(s)": [2.22, 2.25, 2.3], "O5–Mo(s)": [2.11, 2.35], "C6–Mo(s)": [2.2, 2.29, 2.31, 2.33], "O7–Mo(s)": [2.15, 2.24]}, "own_bonds_Å": {"Mo1–C2": 2.0, "C2–O3": 1.28, "Mo1–C4": 2.15, "C4–O5": 1.37, "Mo1–C6": 2.2, "C6–O7": 1.41}, "bader_charge_e": -3.09, "bader_charges_e": {"Mo1": 0.85, "C2": 0.05, "O3": -1.15, "C4": -0.28, "O5": -1.07, "C6": -0.44, "O7": -1.05}, "work_function_eV": {"clean": 4.45, "with_it": 4.74}, "d_band_centre_of_the_bonded_atoms_when_clean_eV": -0.18, "largest_move_of_a_slab_atom_Å": 0.21, "wavenumbers_cm-1": "125 141 147 180 195 218 240 256 316 337 347 358 368 385 401 425 479 486 853 983 1276", "poses_and_their_eV_above_it_on_the_structures_mesh": [["Mo to 6 Mo; C to 1 Mo; O to 2 Mo (×3); C to 3 Mo; C to 4 Mo", 0.0], ["Mo to 6 Mo; C to 1 Mo; O to 2 Mo; C to 3 Mo; C to 4 Mo; O to 3 Mo", 0.07], ["Mo to 6 Mo; C to 4 Mo; O to 2 Mo (×2); C to 1 Mo; C to 3 Mo", 0.14], ["Mo to 6 Mo; C to 4 Mo; O to 2 Mo; C to 2 Mo; C to 3 Mo; O to 3 Mo", 0.14]], "structure_Å": "Mo1 0.00 0.00 0.87; C2 0.46 -1.89 1.34; O3 0.62 -3.12 1.69; C4 1.11 1.83 0.96; O5 1.52 2.99 1.57; C6 -1.81 1.10 0.28; O7 -3.00 1.05 1.03; Mo(s) 0.97 -1.87 -1.40; Mo(s) -1.06 -0.08 -1.55; Mo(s) -0.30 2.41 -0.65; Mo(s) 2.00 0.55 -0.66; Mo(s) -1.13 -2.64 0.08; Mo(s) -2.97 -0.85 0.04; Mo(s) 1.01 -4.54 0.12; Mo(s) 2.97 2.83 0.06; Mo(s) 0.86 4.72 0.14; Mo(s) -3.04 1.86 -1.54; Mo(s) -5.00 1.15 0.03"}, "run_times": ["a search for a fragment's poses with the learned potential PET-MAD (73 atoms): 655 s on 16 vCPUs (AMD EPYC).", "relaxations with a learned potential, and not DFT (73 atoms): 23 s on one shared H100.", "rev-vdW-DF2 relaxation of a slab, 6 runs (66 to 73 atoms): 29 to 319 s each on 16 vCPUs (AMD EPYC, Intel Xeon).", "rev-vdW-DF2 single point on a slab, with a search for lower electronic states, 4 runs (66 to 73 atoms): 15 to 844 s each on 16 vCPUs (AMD EPYC, Intel Xeon).", "r²SCAN+rVV10 single point on a slab, with a search for lower electronic states, 2 runs (66 to 73 atoms): 109 to 143 s each on 16 vCPUs (AMD EPYC).", "optB88-vdW single point on a slab, with a search for lower electronic states, 2 runs (66 to 73 atoms): 31 to 106 s each on 16 vCPUs (AMD EPYC, Intel Xeon).", "RPBE single point on a slab, with a search for lower electronic states, 2 runs (66 to 73 atoms): 29 to 42 s each on 16 vCPUs (AMD EPYC).", "rev-vdW-DF2 force constants of an adsorbate by finite differences in the DFT code, 2 runs (73 atoms): 294 to 317 s each on 16 vCPUs (AMD EPYC)."]}